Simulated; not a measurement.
{"formula": "Ag3Ga2Sn2", "space_group": "P-1", "property": "orbital make-up of the electronic states", "method": {"name": "r²SCAN, with Löwdin's projections of the states", "program": "our DFT code", "known_error": "In our tests on 61 crystals, our DFT code and VASP agreed within 0.05 eV on a centre and 1 point on a share nine times in ten, but another choice of orbitals often changes a share by 10 to 60% of itself, and typically moves a centre by 0.1 eV, or by 0.3 for an early metal's d and 0.7 for a metal's p."}, "notes": ["Our DFT code projects the states on free atoms' orbitals, made orthogonal by Löwdin's method, and our own script averages over energy, so counts and shares are approximate.", "A shell's centre is the mean energy of the middle 80% of its filled states, over all its element's atoms, and its marks are the means around their 10% and 90% points. Its count includes its share of the bonds, so a formally empty shell has one too.", "Energies are from the Fermi level, and states are counted down to −12 eV, or −17 for Ga 4s, Ga 4p, Sn 5s and Sn 5p. A shell may have gaps between its marks, so its centre is a mean and needn't be a level. Weight in a distant band can pull a mark far out, and the centre too.", "Densities of states are of both spins, and are converged to about 5%, except beside narrow peaks and in dips. Those at the Fermi level are averaged over about 0.1 eV, so beside a steep edge they take in its tail.", "The rest of the states lies in shells that aren't named, such as most elements' outer s, or in no orbital, as between the atoms. Most metals' empty p shells aren't projected on, so their neighbours' counts and shares take in part of that weight.", "These states are calculated without spin–orbit coupling, which would split Sn 5p.", "The remaining notes are on the crystal's structure and ground state.", "r²SCAN puts grey tin, the reference for Sn, about 0.1 eV per atom too far below white tin, the metal (against the real difference in Mehl et al., arXiv:2010.07168). So a metal's formation energy can be about 0.1 eV too high for each Sn atom, as our fit to measured intermetallics also finds, with a wide scatter. That changes its energy above the hull only where elemental Sn is a competing phase."], "caution": "The crystal's structure or ground state is in some doubt; see the notes after the results.", "structure": {"cell": {"a": 4.815, "b": 5.742, "c": 5.971, "alpha": 101.27, "beta": 110.19, "gamma": 98.28}, "sites": [["Ag", "1a", 0, 0, 0], ["Ag", "2i", 0.0058, 0.5108, 0.7575], ["Ga", "2i", 0.5166, 0.2976, 0.3352], ["Sn", "2i", 0.4576, 0.2112, 0.7942]], "relaxed_in": "r²SCAN", "starting_structure": "a calculated one from the Alexandria database"}, "values": {"filled_shells": {"Ag 4d": {"electrons_per_atom": 9.8, "centre_eV": -5.13, "lower_mark_eV": -6.1, "upper_mark_eV": -4.0}, "Ga 4s": {"electrons_per_atom": 1.3, "centre_eV": -6.23, "lower_mark_eV": -9.8, "upper_mark_eV": -1.6}, "Ga 4p": {"electrons_per_atom": 2.2, "centre_eV": -3.74, "lower_mark_eV": -8.5, "upper_mark_eV": -0.6}, "Sn 5s": {"electrons_per_atom": 1.6, "centre_eV": -6.76, "lower_mark_eV": -9.9, "upper_mark_eV": -1.8}, "Sn 5p": {"electrons_per_atom": 2.5, "centre_eV": -3.13, "lower_mark_eV": -7.5, "upper_mark_eV": -0.5}}, "states_at_the_fermi_level_per_eV_per_atom": 0.33, "mean_states_per_eV_per_atom_in_ranges_from_the_fermi_level": {"−1.5 to 0 eV": 0.38, "−0.3 to 0 eV": 0.33, "0 to 0.3 eV": 0.33, "0 to 1.5 eV": 0.33}, "shares_at_the_fermi_level_percent": {"Sn 5p": 37, "Ga 4p": 31, "Ga 4s": 7, "Ag 4d": 6, "Sn 5s": 6, "the rest": 12}, "states_at_the_fermi_level_per_eV_per_atom_of_its_element": {"Ag 4d": 0.05, "Ga 4s": 0.084, "Ga 4p": 0.37, "Sn 5s": 0.071, "Sn 5p": 0.43}}, "ground_state": {"method": "r²SCAN", "program": "our DFT code", "energy_above_hull_meV_per_atom": 132, "magnetic_order": "none"}, "notes_on_the_results": {"notes": ["Within 1.5 eV of the Fermi level the density of states, per eV and atom and averaged over about 0.1 eV, is highest (0.43) at −1.15 eV. Within 1.5 eV of the Fermi level it is lowest (0.32) at +0.70 eV.", "The remaining notes are on the crystal's structure and ground state.", "The crystal's relaxation moved far from the starting structure."]}, "run_times": {"this_property": ["Our DFT code, r²SCAN single point with density of states (7 atoms, 392 k-points, 2,160-point k-mesh for the density of states): 48 s on 16 vCPUs (AMD EPYC)."]}}